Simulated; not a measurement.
{"formula": "Y4Au5In", "space_group": "P4/mmm", "property": "electric field gradients and quadrupole couplings", "method": {"name": "r²SCAN", "program": "dft", "known_error": "In our tests on 74 crystals, 83 quadrupole couplings of various elements lay typically 10% from the measured ones, and within 25% four times in five, though small ones can be far off."}, "notes": ["Spin–orbit coupling is left out, which can move the gradients at and beside Au and In. In our tests it moved some heavy elements' by next to nothing, and Bi's in Bi₂Se₃ by over half."], "caution": "Some of these results are doubtful; see the notes after them.", "structure": {"cell": {"a": 3.589, "c": 17.496}, "sites": [["Y", "2g", 0, 0, 0.1026], ["Y", "2g", 0, 0, 0.3083], ["Au", "1c", 0.5, 0.5, 0], ["Au", "2h", 0.5, 0.5, 0.2039], ["Au", "2h", 0.5, 0.5, 0.4008], ["In", "1b", 0, 0, 0.5]], "relaxed_in": "r²SCAN", "starting_structure": "a calculated one from the Alexandria database"}, "values": {"sites": null}, "ground_state": {"method": "r²SCAN", "program": "dft", "energy_above_hull_meV_per_atom": 110, "magnetic_order": "none"}, "notes_on_the_results": {"notes": ["The gradients are for atoms at rest. Vzz is the tensor's principal value of largest size, in 10²¹ V/m², and η its asymmetry. C_Q is the size of eQVzz/h, for ¹⁹⁷Au, which has spin 3/2 and Q = +547 mb (Stone, IAEA, INDC(NDS)-0833, 2021). A site's number counts its element's sites in the structure's order. None is given as a value, since a gradient at Au didn't settle.", "The gradient at Au1 didn't settle, since its Vzz of about +1.59 changes by 0.47 on a coarser mesh of k-points.", "At Au2, Vzz = +4.00 along c (towards a neighbouring Au) and η = 0, so ¹⁹⁷Au has C_Q = 52.8 MHz and its NQR line at 26.4 MHz. A coarser mesh of k-points changes it by 6%.", "At Au3, Vzz = −7.13 along c and η = 0, so ¹⁹⁷Au has C_Q = 94.3 MHz and its NQR line at 47.2 MHz.", "By Löwdin's projections, Au2's d orbitals hold 9.61 electrons, and dxy + dx²−y² − (dxz + dyz)/2 − dz² is −0.01, with z along the axis of Vzz; Au3's d orbitals hold 9.62 electrons, and dxy + dx²−y² − (dxz + dyz)/2 − dz² is −0.01, with z along the axis of Vzz. These counts move charge from anions to cations, so they compare only between sites with like neighbours, and to about 0.03 electron. A positive imbalance makes Vzz more positive, but uneven p orbitals, which aren't counted, often outweigh it.", "Vzz at other sites: Y1 −0.90, Y2 −0.53, In −12.4.", "At another element's site that isn't called unsure, a coarser mesh of k-points may change the gradient by up to a quarter, or by 0.04 × 10²¹ V/m² where it is small."]}, "run_times": {"this_property": ["r²SCAN single point with electric field gradients, 2 runs (10 atoms, 800 eV cutoff): 43 s (900 k-points) and 44 s (1,734 k-points) on 16 vCPUs (Intel Xeon).", "r²SCAN single point (10 atoms, 392 k-points): 47 s on 4 vCPUs (Intel Xeon).", "Together these used 26 vCPU-minutes."]}}